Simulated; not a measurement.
{"formula": "NbP", "space_group": "I4_1md", "property": "dilute substitutional solute", "of": {"solute": "Mn"}, "method": {"name": "r²SCAN supercell, relaxed in a fixed cell and corrected for its strain", "program": "dft", "known_error": "In pure non-magnetic metals, plain r²SCAN missed 22 measured heats of solution by 0.13 eV on average and up to 0.5, 32 changes of volume by 0.6 Å³ and up to 3.8, with transition metals' the worst, and 18 bindings with a vacancy by 0.07 eV and up to 0.2, and all three heats at saturation were 0.3 to 0.7 eV too high; no compound was checked."}, "notes": ["One atom of Mn took the place of one of Nb or P in a supercell of 48 atoms that repeats every 9.4 Å, and the atoms were relaxed in the fixed cell. Each of two unlike sites was calculated.", "No site between the atoms was calculated. Each relaxation kept its starting symmetry, so a lower form with less would have been missed. Zero-point motion and the entropy of vibrations are left out."], "caution": "Some of these results are doubtful; see the notes after them.", "values": {"replaces": "Nb", "heat_of_solution_from_its_element_eV": 0.1, "chemical_potential_of_the_replaced_atom_for_that_heat_from_its_element_eV": -2.11, "heat_of_solution_at_saturation_eV": 1.12, "change_of_volume_Å3_per_solute_atom": -1.9, "solute_moment_μB": 3.3}, "structure": {"cell": {"a": 3.34, "c": 11.449}, "sites": [["Nb", "4a", 0, 0, 0], ["P", "4a", 0, 0, 0.4171]], "relaxed_in": "r²SCAN", "starting_structure": "a calculated one from the Materials Project"}, "ground_state": {"method": "r²SCAN", "program": "dft", "energy_above_hull_meV_per_atom": 0, "magnetic_order": "none"}, "notes_on_the_results": {"notes": ["Its heat of solution on Nb is 0.10 eV, counted from antiferromagnetic δ-Mn (space group Im-3m, lower in r²SCAN than its usual form). That is for the growth of the host that favours the solute most, with a chemical potential, counted from the element at 0 K, of −2.11 eV for Nb, in equilibrium with solid NbP₂ from the Materials Project. It would be 3.36 eV on P, in the growth that favours each. At saturation the heat on Nb is 1.12 eV, with chemical potentials, counted from the elements at 0 K, of −0.91 eV for Mn and −2.01 eV for Nb, in equilibrium with solid MnP from the Materials Project. The higher that is, the less dissolves.", "Relaxing moves the nearest atoms: 6 P by 0.01 Å inwards on average. By the cell's stress and the host's bulk modulus, each atom of Mn would shrink the crystal by 1.9 Å³, or 12% of a mean atom's volume. The Mn has a moment of 3.33 μB. A real solute's may fluctuate or be screened, which this calculation can't show, and its size and heat depend on it.", "The whole cell has a net moment of 2.1 μB.", "Only the neutral solute was calculated. The host's bands only touch or overlap slightly, so the real crystal may have a gap, and a charged solute may then cost less.", "The remaining notes are on the crystal's structure and ground state.", "The ground state's bands, in r²SCAN, touch or overlap only slightly, and that functional can close a real gap."]}, "run_times": {"this_property": ["Choice of a supercell: 3 s on 16 vCPUs (AMD EPYC).", "r²SCAN single point, 7 runs: from 11 s (4 atoms, 2,304 k-points) to 3.5 min (48 atoms, 192 k-points, spin-polarised) on 16 vCPUs (AMD EPYC), summing to 8.9 min.", "r²SCAN relaxation in a fixed cell, 6 runs (48 atoms, 3×3×3 k-mesh): from 27 s (4 steps) to 1.8 min (spin-polarised, 6 steps) on 16 vCPUs (AMD EPYC), summing to 5.8 min.", "Together these used 3.9 vCPU-hours.", "Its runs, timed or not, include those on the perfect crystal, but not any shared ones behind its elements' energies and its competing phases."]}}